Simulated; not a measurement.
{"formula": "Ti4VZn5", "space_group": "Pmmm", "property": "electric field gradients and quadrupole couplings", "method": {"name": "r²SCAN", "program": "dft", "known_error": "In our tests on 74 crystals, none a known magnet or with a U, 83 quadrupole couplings lay typically 10% from the measured ones, but small ones can be far off, and in four salts with nearly degenerate d orbitals Fe's Mössbauer splittings were mostly 1.6 to 3 times too large."}, "notes": ["The gradients are for atoms at rest. Vzz is the tensor's principal value of largest size. A coupling is the size of eQVzz/h, for the isotope's tabulated quadrupole moment Q (Stone, IAEA, INDC(NDS)-0833, 2021). A site's number counts its element's sites in the structure's order.", "The gradients are those of the magnetic state, whose order, uneven filling of the orbitals or slight distortion can give a site a gradient or an asymmetry that the structure's symmetry forbids. Where it makes a site's atoms differ, the largest is given. An NQR line leaves out the hyperfine field of that order, which would split it.", "The remaining notes are on the crystal's structure and ground state.", "r²SCAN can give a metal moments that are too large, or that the real one lacks, and can choose the wrong order."], "caution": "Some of these results are doubtful; see the notes after them.", "structure": {"cell": {"a": 2.779, "b": 3.922, "c": 13.783}, "sites": [["Ti", "2q", 0, 0, 0.1953], ["Ti", "2q", 0, 0, 0.3976], ["V", "1a", 0, 0, 0], ["Zn", "1h", 0.5, 0.5, 0.5], ["Zn", "2t", 0.5, 0.5, 0.095], ["Zn", "2t", 0.5, 0.5, 0.2963]], "relaxed_in": "r²SCAN", "starting_structure": "a calculated one from the Alexandria database"}, "values": {"sites": {"Ti1": {"Vzz_1e21_V_per_m2": 1.6, "asymmetry": 0.11, "isotope": "49Ti", "quadrupole_coupling_size_MHz": 9.54, "highest_NQR_line_MHz": 2.04}, "Ti2": {"Vzz_1e21_V_per_m2": 1.88, "asymmetry": 0.17, "isotope": "49Ti", "quadrupole_coupling_size_MHz": 11.2, "highest_NQR_line_MHz": 2.4}, "V": {"Vzz_1e21_V_per_m2": 0.74, "asymmetry": 0.7, "Vzz_axis": "along a (towards a neighbouring V)", "isotope": "51V", "quadrupole_coupling_size_MHz": 0.936, "highest_NQR_line_MHz": 0.19}, "Zn1": {"Vzz_1e21_V_per_m2": -4.42, "asymmetry": 0.18, "isotope": "67Zn", "quadrupole_coupling_size_MHz": 13.0, "highest_NQR_line_MHz": 3.89}, "Zn2": {"Vzz_1e21_V_per_m2": -5.0, "asymmetry": 0.2, "isotope": "67Zn", "quadrupole_coupling_size_MHz": 14.8, "highest_NQR_line_MHz": 4.4}, "Zn3": {"Vzz_1e21_V_per_m2": -4.53, "asymmetry": 0.11, "isotope": "67Zn", "quadrupole_coupling_size_MHz": 13.4, "highest_NQR_line_MHz": 4.0}}}, "ground_state": {"method": "r²SCAN", "program": "dft", "energy_above_hull_meV_per_atom": 25, "magnetic_order": "antiferromagnetic"}, "notes_on_the_results": {"notes": ["By Löwdin's projections, V's d orbitals hold 4.14 electrons, and dxy + dx²−y² − (dxz + dyz)/2 − dz² is +0.19, with z along the axis of Vzz. These counts move charge from anions to cations, so they compare only between sites with like neighbours, and to about 0.03 electron. A positive imbalance makes Vzz more positive, but uneven p orbitals, which aren't counted, often outweigh it.", "At Ti1, Ti2, Zn1, Zn2 and Zn3, a coarser mesh of k-points may change the gradient by up to a quarter, or by 0.04 × 10²¹ V/m² where it is small.", "The remaining notes are on the crystal's structure and ground state.", "The crystal's relaxation began in space group P4/mmm with 10 atoms in the primitive cell, and didn't keep that symmetry."]}, "run_times": {"this_property": ["r²SCAN single point with electric field gradients (20 atoms, 612 k-points, spin-polarised): 1.7 min on 16 vCPUs (Intel Xeon).", "r²SCAN single point with electric field gradients (20 atoms, 300 k-points, spin-polarised): 2.6 min on 4 vCPUs (Intel Xeon).", "r²SCAN single point (20 atoms, 300 k-points, spin-polarised): 11 min on 4 vCPUs (Intel Xeon).", "Together these used 82 vCPU-minutes."]}}